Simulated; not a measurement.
{"formula": "Ba5Sr2Mg", "space_group": "Pmc2_1", "property": "relaxed structure and formation energy", "method": {"name": "r²SCAN", "program": "dft", "known_error": "On alloys and other crystals with few anions or none in our tests, it missed measured formation enthalpies by 0.05 eV per atom and volumes by 1.5% on average. Its competing phases and elements may have used any of our builds. Put on one zero, their energies agreed within 0.13 meV per atom in nine of ten, but about one magnetic run in fifty ended in another state."}, "notes": ["A learned potential took the relaxation's first steps, and DFT finished it. No distortion of lower symmetry was looked for, except any that an order of spins or orbitals brings, so the crystal may be unstable against one.", "The hull is built from a list of measured and predicted phases of these elements, in the same method. Most of those were relaxed by a learned potential and then loosely by DFT, which in a few left the potential's cell as it was.", "The states at the Fermi level are averaged over about 0.1 eV.", "A label such as Ba1 counts that element's sites, in the structure's order.", "The formation energy is relative to bcc Ba, fcc Sr (ferromagnetic in r²SCAN, unlike the real metal; the moments lower that metal by about 8 meV per Sr atom) and hcp Mg."], "caution": "Some of these results are doubtful; see the notes after them.", "values": {"formation_energy_eV_per_atom": -0.006, "energy_above_hull_meV_per_atom": 31, "cohesive_energy_eV_per_atom": 1.94, "band_gap_eV": 0.0, "states_at_fermi_level_per_eV_per_atom": 0.91, "unenhanced_sommerfeld_coefficient_mJ_per_K2_per_mol_of_atoms": 2.14, "density_g_per_cm3": 3.15, "volume_Å3_per_atom": 58.33, "magnetic_order": "antiferromagnetic", "kind_of_order_is_decided_in_this_method": true, "net_moment_μB_per_formula_unit": 0.0, "dimensions_of_bonding": 3, "is_polar": true, "nearest_neighbours_Å": {"Sr–Mg": 3.73, "Ba–Mg": 3.79, "Ba–Sr": 4.11, "Ba–Ba": 4.34}, "neighbours": {"Ba1 and Ba3": "8 Ba at 4.34 to 4.80 Å and 4 Sr at 4.48 to 4.54 Å", "Ba2": "4 Sr (2 at 4.33 and 2 at 4.57 Å) and 8 Ba at 4.47 to 4.80 Å", "Ba4": "2 Mg at 3.87 Å, 2 Sr at 4.11 and 4.13 Å and 8 Ba at 4.34 to 4.56 Å [anticuboctahedron]", "Ba5": "2 Mg at 3.79 Å (73° apart), 2 Sr at 4.24 and 4.68 Å and 8 Ba at 4.38 to 4.51 Å", "Sr1 and Sr2": "2 Mg at 3.73 to 3.76 Å, 8 Ba at 4.11 to 4.68 Å and 2 Sr at 4.51 Å", "Mg": "4 Sr (2 at 3.73 and 2 at 3.76 Å) and 4 Ba (2 at 3.79 and 2 at 3.87 Å)"}, "lowest_mixture_of_other_formulas": [{"formula": "Ba13Sr2", "space_group": "P-1", "share_of_atoms": 0.715, "formation_energy_eV_per_atom": -0.022, "structure_is_from": "Alexandria"}, {"formula": "SrMg2", "space_group": "P6_3/mmc", "share_of_atoms": 0.188, "formation_energy_eV_per_atom": -0.111, "structure_is_from": "the Materials Project"}, {"formula": "BaSr17", "space_group": "C2/m", "share_of_atoms": 0.098, "formation_energy_eV_per_atom": -0.006, "structure_is_by_analogy": true}], "energy_above_that_mixture_meV_per_atom": 31}, "structure": {"cell": {"a": 4.511, "b": 10.477, "c": 19.749}, "sites": [["Ba", "2a", 0, 0.2187, 0], ["Ba", "2a", 0, 0.233, 0.4586], ["Ba", "2a", 0, 0.2481, 0.2254], ["Ba", "2b", 0.5, 0.0606, 0.832], ["Ba", "2b", 0.5, 0.4712, 0.6075], ["Sr", "2b", 0.5, 0.0677, 0.6238], ["Sr", "2b", 0.5, 0.4542, 0.8444], ["Mg", "2a", 0, 0.2828, 0.7249]], "relaxed_in": "r²SCAN", "before_relaxation": {"source": "a calculated one from the Alexandria database", "space_group": "Pbam", "cell": {"a": 10.504, "b": 19.323, "c": 4.417}, "sites": [["Ba", "2a", 0, 0, 0], ["Ba", "4g", 0.0041, 0.2281, 0], ["Ba", "4h", 0.2037, 0.3884, 0.5], ["Sr", "4h", 0.197, 0.6099, 0.5], ["Mg", "2c", 0, 0.5, 0]]}}, "notes_on_the_results": {"notes": ["The crystal's relaxation began in space group Pbam with 16 atoms in the primitive cell, and didn't keep that symmetry.", "Another structure of this formula, one from Alexandria in space group Pbam, lies 2 meV per atom above the crystal, which counts as a tie, and has nearly the same volume.", "DFT often gives a metal weak moments that the real one lacks, so this one's may not be real."]}, "run_times": {"relaxation_and_ground_state": ["The learned potential PET-MAD, first guess at the structure, which DFT may not use (16 atoms): 10 s on 4 vCPUs (AMD EPYC).", "r²SCAN single point, 2 runs (16 atoms): 28 s (42 k-points, light settings) and 70 s (12 k-points, spin-polarised) on 4 vCPUs (AMD EPYC).", "r²SCAN single point, 11 runs (spin-polarised, light settings): from 40 s (16 atoms, 42 k-points) to 2.1 min (32 atoms, 20 k-points) on 16 vCPUs (AMD EPYC), summing to 14 min.", "r²SCAN relaxation, 9 runs (spin-polarised): from 81 s (16 atoms, 96 k-points, 2 steps) to 10 min (32 atoms, 20 k-points, 7 steps) on 16 vCPUs, summing to 52 min.", "r²SCAN single point (16 atoms, 42 k-points, spin-polarised, light settings): 3.0 min on 16 vCPUs (AMD EPYC).", "r²SCAN single point with band energies (32 atoms, 56 k-points, bands at 57 k-points, spin-polarised): 5.5 min on 16 vCPUs (AMD EPYC).", "Together these used 20 vCPU-hours."]}}